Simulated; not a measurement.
{"formula": "Li2CeO3", "space_group": "Cmmm", "property": "refractive index and optical absorption", "method": {"name": "r²SCAN by independent particles, moved to HSE06's gap, without excitons, local fields, phonons or spin–orbit coupling", "program": "dft", "known_error": "In our tests on 54 crystals with direct gaps over 1.2 eV, it missed the refractive index measured below the gap by 3% on average, while Abbe numbers were about a quarter too high, and absorption near the edge was often only half the measured."}, "notes": ["r²SCAN misplaces the f levels of Ce, so the transitions from or to them are unreliable.", "The onsets share the error of HSE06's gap. In our three tests on gaps that end in an empty f level, HSE06 without spin–orbit coupling lay 0 to 1.1 eV above the measured optical gap.", "The remaining notes are on the crystal's structure and ground state.", "The gap in r²SCAN is typically 20 to 30% too narrow, by our tests."], "caution": "Some of these results are doubtful; see the notes after them.", "structure": {"cell": {"a": 4.483, "b": 9.512, "c": 3.537}, "sites": [["Li", "4i", 0, 0.1558, 0], ["Ce", "2c", 0.5, 0, 0.5], ["O", "2d", 0, 0, 0.5], ["O", "4i", 0, 0.3549, 0]], "relaxed_in": "r²SCAN", "starting_structure": "a calculated one from the Materials Project"}, "values": {"refractive_index_at_long_wavelengths": 1.93, "electronic_permittivity": 3.73, "refractive_index_at_589_nm": 1.98, "refractive_index_at_589_nm_by_polarisation": {"along a": 2.0, "along b": 1.85, "along c": 2.08}, "birefringence_at_long_wavelengths": 0.204, "birefringence_at_589_nm": 0.225, "abbe_number": 26, "onset_of_direct_absorption_at_1_per_μm_eV": 4.69, "onset_above_band_gap_eV": 0.34, "onset_of_direct_absorption_at_10_per_μm_eV": 4.8, "direct_absorption_at_589_nm_per_μm": 0, "efficiency_of_an_ideal_solar_cell_0.5_μm_thick_by_direct_absorption_percent": 0.0}, "ground_state": {"method": "r²SCAN", "program": "dft", "energy_above_hull_meV_per_atom": 35, "magnetic_order": "none"}, "notes_on_the_results": {"notes": ["Every transition is moved up by 1.71 eV, which makes the least direct gap 4.45 eV, as in HSE06. The band gap in HSE06 is 4.35 eV, and without phonons nothing is absorbed between the two.", "The transition across r²SCAN's least direct gap, at Γ, is forbidden or nearly so: its Kane energy 2|p|²/m is under 0.01 eV. The first transition at that point whose mean Kane energy is 1 eV or more lies 2.91 eV higher.", "Some polarisation reaches 1 per μm at 4.63 eV, and at 4.72 eV all of them do, a spread of 0.09 eV. By axis, it is first reached at 4.70 eV along a, 4.63 eV along b and 4.72 eV along c.", "Up to 11 eV, the mean ε₂, smoothed by 0.1 eV, has peaks of 5.3 at 5.9 eV and 5.4 at 10.1 eV.", "Spin–orbit coupling, which is left out, narrows the least direct gap by 0.15 eV, and may move the onsets by as much.", "The remaining notes are on the crystal's structure and ground state.", "Learned potentials relaxed some other structures of this formula and put them higher, and DFT didn't calculate them, so one may still be lower."]}, "run_times": {"this_property": ["HSE06 single point with band energies (6 atoms, 175 k-points, bands at 8 k-points): 26 s on 16 vCPUs (AMD EPYC).", "r²SCAN single point with independent-particle optics (6 atoms, 216 k-points, 108-point k-mesh for the optics, 48 bands, k·p interpolation between the k-points): 33 s on 4 vCPUs (Intel Xeon).", "r²SCAN single point with independent-particle optics (6 atoms, 216 k-points, 1 k-point for the optics, 22 empty bands): 8 s on 4 vCPUs (Intel Xeon).", "Together these used 9.7 vCPU-minutes."]}}